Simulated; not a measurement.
{"formula": "Zr3Ir2AuZn3", "space_group": "P-62m", "property": "orbital make-up of the electronic states", "method": {"name": "r²SCAN, with Löwdin's projections of the states", "program": "our DFT code", "known_error": "In our tests on 61 crystals, our DFT code and VASP agreed within 0.05 eV on a centre and 1 point on a share nine times in ten, but another choice of orbitals often changes a share by 10 to 60% of itself, and typically moves a centre by 0.1 eV, or by 0.3 for an early metal's d and 0.7 for a metal's p."}, "notes": ["Our DFT code projects the states on free atoms' orbitals, made orthogonal by Löwdin's method, and our own script averages over energy, so counts and shares are approximate.", "A shell's centre is the mean energy of the middle 80% of its filled states, over all its element's atoms, and its marks are the means around their 10% and 90% points. Its count includes its share of the bonds, so a formally empty shell has one too.", "In our tests against measurement (in arXiv:1505.05245 and arXiv:2007.11150), r²SCAN put the d states of Zn and Cd 1.6 to 3.2 eV too high.", "Energies are from the Fermi level, and states are counted down to −12 eV, or −17 for Zr 4d and Zn 3d. A shell may have gaps between its marks, so its centre is a mean and needn't be a level. Weight in a distant band can pull a mark far out, and the centre too.", "Densities of states are of both spins, and are converged to about 5%, except beside narrow peaks and in dips. Those at the Fermi level are averaged over about 0.1 eV, so beside a steep edge they take in its tail.", "The rest of the states lies in shells that aren't named, such as most elements' outer s, or in no orbital, as between the atoms. Most metals' empty p shells aren't projected on, so their neighbours' counts and shares take in part of that weight.", "These states are calculated without spin–orbit coupling, which would split Au 5d and Ir 5d."], "structure": {"cell": {"a": 7.338, "c": 3.336}, "sites": [["Zr", "3f", 0.4037, 0, 0], ["Ir", "2d", "1/3", "2/3", 0.5], ["Au", "1a", 0, 0, 0], ["Zn", "3g", 0.725, 0, 0.5]], "relaxed_in": "r²SCAN", "starting_structure": "a calculated one from the Open Quantum Materials Database"}, "values": {"filled_shells": {"Zr 4d": {"electrons_per_atom": 3.2, "centre_eV": -2.51, "lower_mark_eV": -5.6, "upper_mark_eV": -0.3}, "Ir 5d": {"electrons_per_atom": 8.1, "centre_eV": -3.09, "lower_mark_eV": -4.6, "upper_mark_eV": -1.6}, "Au 5d": {"electrons_per_atom": 9.7, "centre_eV": -5.26, "lower_mark_eV": -7.1, "upper_mark_eV": -4.0}, "Zn 3d": {"electrons_per_atom": 9.9, "centre_eV": -7.33, "lower_mark_eV": -7.6, "upper_mark_eV": -6.7}}, "states_at_the_fermi_level_per_eV_per_atom": 0.51, "mean_states_per_eV_per_atom_in_ranges_from_the_fermi_level": {"−1.5 to 0 eV": 0.53, "−0.3 to 0 eV": 0.63, "0 to 0.3 eV": 0.53, "0 to 1.5 eV": 0.42}, "shares_at_the_fermi_level_percent": {"Zr 4d": 52, "Ir 5d": 16, "Au 5d": 1, "Zn 3d": 1, "the rest": 31}, "states_at_the_fermi_level_per_eV_per_atom_of_its_element": {"Zr 4d": 0.8, "Ir 5d": 0.36, "Au 5d": 0.048, "Zn 3d": 0.009}}, "ground_state": {"method": "r²SCAN", "program": "our DFT code", "energy_above_hull_meV_per_atom": 12, "magnetic_order": "none"}, "notes_on_the_results": {"notes": ["Within 1.5 eV of the Fermi level the density of states, per eV and atom and averaged over about 0.1 eV, is highest (0.90) at the upper end of that range. Within 1.5 eV of the Fermi level it is lowest (0.25) at +0.75 eV."]}, "run_times": {"this_property": ["Our DFT code, r²SCAN single point with density of states (9 atoms, 396 k-points, 2,420-point k-mesh for the density of states): 27 s on 16 vCPUs (AMD EPYC)."]}}